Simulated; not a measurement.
{"formula": "CaZnF4", "space_group": "P2_1/c", "property": "band gap", "method": {"name": "HSE06, without phonons or spin–orbit coupling, but for the values that name the coupling", "program": "dft"}, "notes": ["Coordinates of k are in the reciprocal axes of the conventional cell."], "structure": {"cell": {"a": 5.249, "b": 5.337, "c": 5.318, "beta": 94.48}, "sites": [["Ca", "2a", 0, 0, 0], ["Zn", "2d", 0.5, 0, 0.5], ["F", "4e", 0.1817, 0.1549, 0.3688], ["F", "4e", 0.335, 0.6871, 0.2887]], "relaxed_in": "r²SCAN", "starting_structure": "a calculated one from the Alexandria database"}, "values": {"band_gap_eV": 7.37, "gap_type": "indirect", "valence_top_at": "zone-boundary point k = (0.5, 0, 0)", "conduction_bottom_at": "Γ", "least_direct_gap_eV": 7.43, "least_direct_gap_at": "Γ", "band_gap_with_spin_orbit_eV": 7.36}, "ground_state": {"method": "r²SCAN", "program": "dft", "energy_above_hull_meV_per_atom": 40, "band_gap_eV": 5.63, "magnetic_order": "none"}, "notes_on_the_results": {"notes": ["The gap with spin–orbit coupling is HSE06's, less the 0.01 eV that the coupling takes from the gap in r²SCAN on this structure.", "The remaining notes are on the crystal's structure and ground state.", "Another structure of this formula, a measured one (COD 1529060) in space group I4_1/a, lies 28 meV per atom below the crystal."], "on_the_method": {"known_error": "In our tests on 19 halides to which it gave over 6 eV, HSE06 was 2 eV narrower than the measured gap on average."}}, "run_times": {"this_property": ["HSE06 single point with band energies (12 atoms, 36 k-points, bands at 7 k-points): 10 s on 16 vCPUs (AMD EPYC).", "r²SCAN+SOC single point with band energies (12 atoms, 72 k-points, with a search for the band edges over many further k-points): 11 s on 16 vCPUs (AMD EPYC).", "Together these used 5.6 vCPU-minutes.", "Of these, the runs added for a study of the band edges with spin–orbit coupling (methods run: r²SCAN+SOC) used 2.9 vCPU-minutes.", "A calculation may also rest on runs that weren't added for it."]}}